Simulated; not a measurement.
{"formula": "Ag2MgFeF7", "space_group": "Imma", "property": "effective masses", "method": {"name": "r²SCAN+U without spin–orbit coupling or phonons, as the bare bands' conductivity masses, averaged over each edge's carriers at 300 K", "program": "The DFT code and BoltzTraP2 26.3.1"}, "notes": ["A carrier's mass is the harmonic mean over directions.", "The distance to the next band is the least at one k-point, among the states within 0.1 eV of the edge.", "The moments are held in their order, which a real crystal may have lost at 300 K. Another order, even of nearly the same energy, can halve or double a heavy mass.", "Values are capped at 50 mₑ. A heavier mass is only rough, and the interpolation's noise can make it far too light.", "These masses can depend strongly on the U, and with the same U two codes differed by a quarter in one of our tests. Real carriers in such a crystal may hop as small polarons, which are left out.", "Coordinates of k are in the reciprocal axes of the conventional cell.", "The remaining notes are on the crystal's structure and ground state.", "In our tests on five chlorides and bromides, the gap in r²SCAN with a U was up to 1.5 eV too narrow. We have tested no fluoride, whose gap may be several eV too narrow.", "r²SCAN+U can choose the wrong magnetic order, or give one to a crystal that really has none."], "caution": "Some of these results are doubtful; see the notes after them.", "values": {"electron_mass_mₑ": "over 50", "electron_masses_by_direction_mₑ": {"along c": "over 50", "along b": "over 50", "along a": "over 50"}, "electron_density_of_states_mass_mₑ": 21, "effective_density_of_conduction_states_at_300_K_per_cm3": 2.4e+21, "conduction_bottom_at": "Γ", "distance_to_the_next_conduction_band_of_its_spin_eV": 0.04, "hole_mass_mₑ": 22, "hole_masses_by_direction_mₑ": {"along a": 17, "along c": 18, "along b": 42}, "hole_density_of_states_mass_mₑ": 20, "effective_density_of_valence_states_at_300_K_per_cm3": 2.3e+21, "valence_top_at": "near k = (0.5, 0, 0)", "distance_to_the_next_valence_band_of_its_spin_eV": 0.0}, "structure": {"cell": {"a": 7.309, "b": 10.3, "c": 7.69}, "sites": [["Ag", "4a", 0, 0, 0], ["Ag", "4c", 0.25, 0.25, 0.25], ["Mg", "4d", 0.25, 0.25, 0.75], ["Fe", "4b", 0, 0, 0.5], ["F", "4e", 0, 0.25, 0.8387], ["F", "8h", 0, 0.0943, 0.2784], ["F", "16j", 0.1928, 0.1155, 0.5734]], "relaxed_in": "r²SCAN+U (U = 2.5 eV on Fe)", "starting_structure": "a guess, made by putting other elements into another crystal's structure, and relaxing or resizing it with learned potentials"}, "ground_state": {"method": "r²SCAN+U", "program": "dft", "energy_above_hull_meV_per_atom": 2, "magnetic_order": "antiferromagnetic"}, "notes_on_the_results": {"notes": ["Electrons, whose edge lies at Γ: 82 mₑ along c, 93 along b and 95 along a, with a harmonic mean of 90. Their density-of-states mass, with all bands and valleys, is 21.0 mₑ. At the edge's own wavevector, the next band of its spin lies 0.09 eV higher. Among the states within 0.1 eV of the edge, that vertical distance falls to about 0.04 eV.", "The gap of these bands, 2.04 eV, is well under HSE06's, 3.51, but HSE06 can overstate the gaps of such compounds, so either may be the nearer."], "on_the_method": {"known_error": "We have no test on magnets or on bands as narrow as its electrons' and holes', whose masses depend strongly on the functional and the U, and whose real carriers often hop as small polarons."}}, "run_times": {"this_property": ["r²SCAN+U single point with band energies, 5 runs (22 atoms, 5×5×5 k-mesh, spin-polarised): from 22 s (bands at 56 k-points) to 70 s (bands at 320 k-points) on 16 vCPUs (AMD EPYC), summing to 3.7 min.", "BoltzTraP2, band interpolation and Boltzmann transport (22 atoms, 18 bands, 347 irreducible k-points): 10 s on 4 vCPUs (AMD EPYC).", "Together these used 60 vCPU-minutes."]}}